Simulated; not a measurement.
{"formula": "CoNi3", "space_group": "Imm2", "property": "relaxed structure and formation energy", "method": {"name": "r²SCAN", "program": "dft", "known_error": "On magnetic metals in our tests, it missed measured formation enthalpies by 0.08 eV per atom and volumes by 2% on average. Its competing phases and elements may have used any of our builds. Put on one zero, their energies agreed within 0.13 meV per atom in nine of ten, but about one magnetic run in fifty ended in another state."}, "notes": ["A learned potential took the relaxation's first steps, and DFT finished it. No distortion of lower symmetry was looked for, except any that an order of spins or orbitals brings, so the crystal may be unstable against one.", "The hull is built from a list of measured and predicted phases of these elements, in the same method. Most of those were relaxed by a learned potential and then loosely by DFT, which in a few left the potential's cell as it was.", "In our tests the cohesive energies of 22 transition metals missed by 0.4 eV per atom on average, and a compound carries its elements' errors in proportion.", "The states at the Fermi level are averaged over about 0.1 eV.", "A label such as Ni1 counts that element's sites, in the structure's order.", "The formation energy is relative to ferromagnetic fcc Co (lower in r²SCAN than its usual form) and ferromagnetic fcc Ni.", "r²SCAN puts the magnetic metals Cr, Fe and Co too low in energy beside many of their compounds, so one that has been made can seem unstable, most of all where that element is among its competing phases. In our tests, the formation energies of CoSb, Co₂P, Zr₂Co, HfCo₂, FeGe, FeSi and Cr₃Si lay about 0.1 to 0.2 eV per atom above measured ones, but those of Pt's alloys with Cr or Fe (CrPt₃, FePt, FePt₃ and Fe₃Pt) lay about as far below.", "r²SCAN can give a metal moments that are too large, or that the real one lacks, and can choose the wrong order."], "values": {"formation_energy_eV_per_atom": 0.026, "energy_above_hull_meV_per_atom": 39, "cohesive_energy_eV_per_atom": 4.65, "band_gap_eV": 0.0, "states_at_fermi_level_per_eV_per_atom": 1.06, "unenhanced_sommerfeld_coefficient_mJ_per_K2_per_mol_of_atoms": 2.5, "density_g_per_cm3": 9.23, "volume_Å3_per_atom": 10.57, "magnetic_order": "ferromagnetic", "kind_of_order_is_decided_in_this_method": true, "net_moment_μB_per_formula_unit": 4.09, "dimensions_of_bonding": 3, "is_polar": true, "nearest_neighbours_Å": {"Co–Co": 2.45, "Ni–Ni": 2.45}, "neighbours": {"Co": "2 Co at 2.45 Å and 10 Ni (6 at 2.46 and 4 at 2.47 Å) [anticuboctahedron]", "Ni1": "8 Ni (2 at 2.45, 2 at 2.46 and 4 at 2.47 Å) and 4 Co (2 at 2.46 and 2 at 2.47 Å) [anticuboctahedron]", "Ni2": "9 Ni (2 at 2.45, 1 at 2.46 and 6 at 2.47 Å) and 3 Co (2 at 2.46 and 1 at 2.47 Å) [anticuboctahedron]"}, "lowest_mixture_of_other_formulas": [{"formula": "CoNi8", "space_group": "I4/mmm", "share_of_atoms": 0.643, "formation_energy_eV_per_atom": -0.007, "structure_is_from": "Alexandria"}, {"formula": "CoNi", "space_group": "Pmma", "share_of_atoms": 0.357, "formation_energy_eV_per_atom": -0.024, "structure_is_from": "our own calculations"}], "energy_above_that_mixture_meV_per_atom": 39}, "measured": ["Measured on Co0.25Ni0.75 (alloy, Fm-3m): saturation moment per atom 0.89 μB.", "Measured on Ni3Co (Fm-3m): saturation moment per atom 0.9 μB (extrapolated to 0 K and infinite field, magnetic induction)."], "structure": {"cell": {"a": 2.455, "b": 8.051, "c": 4.277}, "sites": [["Co", "2a", 0, 0, 0], ["Ni", "2b", 0, 0.5, -0.0004], ["Ni", "4d", 0, 0.251, 0.6677]], "relaxed_in": "r²SCAN", "before_relaxation": {"source": "a calculated one from the Alexandria database", "space_group": "Imm2", "cell": {"a": 2.478, "b": 8.14, "c": 4.319}, "sites": [["Co", "2a", 0, 0, 0], ["Ni", "2b", 0, 0.5, 0.0003], ["Ni", "4d", 0, 0.2509, 0.6667]]}}, "notes_on_the_results": {"notes": ["Another structure of this formula, one built by analogy with a form of CoPt₃, in space group R-3m, lies 24 meV per atom below the crystal. That structure has a formation energy of 0.003 eV per atom and 10.5 Å³ per atom, and is listed with 4 atoms in its primitive cell. On its own mesh of k-points, that structure's gap is zero in r²SCAN."]}, "run_times": {"relaxation_and_ground_state": ["The learned potential PET-OMat, first guess at the structure, which DFT may not use (4 atoms): 8 s on 4 vCPUs (Intel Xeon).", "r²SCAN single point, 14 runs: from 10 s (4 atoms, 243 k-points, spin-polarised) to 62 s (8 atoms, 384 k-points, spin-polarised, light settings) on 4 vCPUs (Intel Xeon), summing to 8.5 min.", "r²SCAN single point (8 atoms, 960 k-points, spin-polarised): 28 s on 16 vCPUs (Intel Xeon).", "r²SCAN relaxation, 4 runs (spin-polarised): from 6 s (4 atoms, 960 k-points, 5 steps) to 63 s (8 atoms, 8×8×8 k-mesh, 12 steps) on 16 vCPUs, summing to 2.1 min.", "r²SCAN single point with band energies (4 atoms, 5,184 k-points, bands at 766 k-points, spin-polarised): 96 s on 16 vCPUs (Intel Xeon).", "Together these used 1.7 vCPU-hours."]}}